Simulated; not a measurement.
{"material": "amorphous SiO₂/largely crystalline HfO₂ with an oxide layer of C, at 3.6×10¹⁴ cations/cm²", "family": "thinner and thicker dipole layers between amorphous silica and largely crystalline hafnia", "design": {"dopant": "C", "codopant": null, "share": 50, "cations": 4}, "added_cations_1e14_per_cm2": {"C": 3.63}, "method": "Learned potentials made this structure. NEP89 quenched the two films, and PET-MAD relaxed them, and then, with every mass set to 25 u, melted the middle of the stack at 5000 K, held it at 3200 K for 4.5 ps, cooled it to 1400 K in 9 ps and then to 100 K, and relaxed it. r²SCAN at 500 eV (PAW, Γ point, dipole correction) then relaxed it for up to 12 steps, towards 0.12 eV/Å. Atoms tagged 0 stayed where the potentials put them, and those tagged 2 moved as one body. The undoped stacks' and crystalline oxides' values were calculated beforehand in the DFT code, with the same PAW files. A threshold shift is the vacuum step of a blank, which is the same stack with a layer of HfO₂, less this stack's. In trials with C alone, at eight cations a cell, no chain of bonds joined the silica to the hafnia in 12 of 16 cells. The shift of such a cell is that of two separate faces with the oxide between them, and not of a bonded gate stack. About half of the carbon was free CO₂. The blank's layer has as many cations as this one. What HSE06 adds to the blank is taken from a blank with eight. No cell was tested for whether bonds still join the silica to the hafnia.", "check_against_measurements": "At this dose the method failed its check. With La, Al and Y, mean shifts from the blank were 0.165 V off, where predicting no shift gives 0.166, though the three came out in the measured order. From the stack with no layer, which wasn't the check's zero, they were 0.05 V off. The measured values were interpolated or scaled from other doses, and the other elements and quantities are unchecked at this one. No measured shift was compared for C.", "limits": "There is no silicon channel, gate metal or fixed charge, and the layer was put at the interface by hand. The potentials have no explicit long-range electrostatics. PET-MAD's energies favour large dipoles more than r²SCAN's do, so it probably exaggerates differences between layers. The slab's free faces can set its gap. The melt's height is fixed by an assumed volume for each oxide, which the added thickness mostly repeats.", "note": "This is one small glass. Its step scatters from glass to glass by 0.6 to 1.2 V, depending on the layer, so only the mean of many is a prediction. A state's shares are as the DFT code divides it among the atoms, and another division would give other shares.", "zero_of_the_shifts": "The blank only adds HfO₂ to HfO₂, which should shift nothing, yet its vacuum step lies 0.21 ± 0.05 V from that of the stack with no layer, for an unknown cause. So the zero of these shifts is unsure by about that much, and those from the blank were mostly more negative than the measured ones.", "r2SCAN": {"vacuum_step_hafnia_less_silica_eV": -0.93, "slab_gap_eV": 3.736, "highest_filled_state_shares": {"O": 0.95, "Si": 0.0, "Hf": 0.05, "C": 0.0}, "lowest_empty_state_shares": {"O": 0.44, "Si": 0.0, "Hf": 0.55, "C": 0.0}, "threshold_shift_V": -1.061, "largest_force_left_eV_per_angstrom": 0.106, "dopants": {"C": {"effective_coordination_number": 2.7, "oxygen_bond_angstrom": 1.251, "share_of_its_oxygens_on_Si": 0.27, "share_of_its_oxygens_on_Hf": 0.45}}, "Si_O_Si_bridges": 45, "oxygens_on_one_Si": 6, "O_O_bonds": 0}, "structure_from_the_learned_potentials": {"cell_angstrom": [10.5, 10.5, 29.0], "elements": "O O O Si O O O Si Si Si O O O O Si O O O O O O O O O O Si Si O O O Si Si O Si O O Si O O O Si Si Si O Si O O Si O O O O O O O O Si O Si O O Si Si O Si O Si Si O Si O O O Hf O O Hf O O Hf O O O Hf O O Hf Hf Hf O O Hf Hf O O O Hf Hf O O O O O O O Hf O Hf Hf Hf O O O O O O O Hf O O Hf O O Hf O Hf O O O Hf Hf O Hf O O O O O O O O Hf Hf O C O O O O O C O C O O C", "tags": "100111011010110110000010100110101110001000001010011100100010110000110111221221111112122221112211212222122111121212221111221121111111212112222121111111111111", "positions_angstrom": [[8.517, 8.943, 12.012], [8.244, 7.063, 5.417], [1.873, 1.411, 7.236], [2.236, 4.533, 11.022], [2.951, 4.195, 14.522], [2.25, 6.025, 10.377], [1.326, 9.439, 7.506], [6.872, 4.287, 10.993], [10.318, 2.946, 9.762], [7.905, 9.722, 8.713], [9.993, 1.985, 13.322], [9.821, 8.393, 6.696], [5.902, 5.195, 11.895], [9.638, 1.914, 10.775], [4.308, 3.884, 6.626], [0.679, 8.484, 11.911], [6.0, 3.176, 10.173], [9.495, 9.501, 9.042], [7.973, 9.884, 5.502], [5.726, 4.216, 5.902], [7.394, 2.097, 5.77], [3.8, 10.243, 7.731], [10.011, 1.36, 16.929], [7.485, 3.846, 7.819], [7.371, 5.412, 9.888], [7.238, 3.66, 6.206], [0.405, 1.994, 6.986], [1.241, 3.453, 10.345], [7.979, 3.533, 11.973], [1.698, 5.361, 7.972], [4.603, 8.956, 13.114], [2.68, 9.256, 8.353], [3.689, 3.903, 10.816], [1.894, 9.555, 11.51], [10.157, 9.943, 13.833], [7.784, 0.582, 7.832], [1.443, 4.853, 6.442], [3.001, 4.612, 5.931], [5.199, 9.553, 19.391], [8.394, 4.509, 5.428], [8.338, 4.94, 8.677], [3.43, 1.327, 7.626], [1.965, 6.646, 8.912], [0.536, 7.417, 8.969], [7.302, 9.973, 11.695], [4.382, 4.26, 8.23], [9.513, 4.308, 9.584], [0.031, 8.687, 8.098], [7.431, 8.528, 7.674], [2.241, 9.61, 9.914], [1.363, 0.477, 12.11], [5.911, 9.63, 12.422], [0.649, 3.451, 6.349], [0.347, 5.81, 5.639], [7.077, 9.874, 10.082], [4.195, 2.248, 6.539], [9.213, 5.822, 5.954], [9.158, 5.789, 7.581], [8.838, 2.119, 12.148], [9.852, 1.128, 6.106], [3.279, 9.138, 12.212], [9.865, 8.7, 12.856], [8.248, 0.815, 6.278], [3.086, 7.684, 8.293], [8.273, 8.459, 6.259], [10.147, 2.132, 8.381], [5.934, 6.148, 13.168], [4.494, 3.296, 9.557], [3.798, 1.894, 9.098], [0.617, 0.756, 13.565], [4.904, 7.353, 13.077], [10.058, 9.835, 19.249], [9.2, 1.071, 21.307], [5.276, 9.907, 22.008], [5.096, 6.227, 19.527], [4.002, 2.765, 23.205], [5.475, 6.228, 21.695], [0.947, 6.993, 16.936], [9.532, 7.903, 20.855], [4.038, 4.274, 19.054], [6.867, 3.022, 15.741], [1.26, 7.144, 19.721], [2.075, 0.533, 17.57], [2.896, 7.79, 22.952], [7.2, 10.205, 16.541], [1.108, 4.441, 21.512], [5.369, 2.695, 21.665], [7.83, 1.028, 22.843], [0.438, 6.437, 21.495], [5.563, 2.866, 19.533], [2.999, 2.566, 18.891], [8.77, 0.09, 17.693], [2.656, 4.444, 22.814], [3.457, 9.745, 23.4], [8.816, 3.795, 20.948], [7.227, 6.887, 20.756], [0.037, 2.639, 21.772], [0.978, 2.224, 17.934], [6.075, 8.176, 22.497], [6.924, 6.015, 23.192], [3.862, 4.348, 21.169], [6.39, 4.413, 21.288], [7.142, 4.654, 18.032], [8.79, 9.549, 22.805], [1.201, 8.386, 22.042], [2.416, 5.311, 16.434], [2.535, 9.522, 19.638], [5.785, 9.203, 17.454], [6.175, 5.241, 16.31], [8.051, 7.65, 22.366], [7.74, 0.937, 12.24], [9.198, 2.698, 23.324], [4.422, 4.556, 16.93], [1.525, 2.774, 23.377], [1.626, 6.199, 23.256], [1.18, 0.782, 21.836], [6.135, 7.079, 17.02], [7.216, 6.684, 18.817], [7.494, 6.783, 13.224], [1.536, 8.632, 15.533], [10.287, 9.878, 21.243], [3.929, 7.818, 21.293], [2.798, 5.749, 18.411], [3.612, 0.523, 19.001], [6.213, 0.085, 23.583], [2.929, 10.143, 15.93], [7.852, 8.541, 18.443], [0.297, 2.477, 19.705], [9.119, 6.143, 18.811], [3.297, 7.718, 19.199], [7.559, 3.24, 19.406], [5.645, 5.264, 14.445], [7.962, 4.341, 22.69], [1.276, 3.906, 16.883], [6.493, 0.966, 21.278], [3.712, 8.391, 17.334], [10.178, 8.75, 16.795], [6.723, 2.78, 23.173], [9.354, 6.074, 22.702], [3.879, 0.968, 21.329], [4.081, 6.056, 23.214], [10.119, 7.787, 18.736], [2.755, 1.164, 22.976], [8.241, 6.156, 15.245], [8.403, 6.75, 14.178], [5.719, 1.688, 14.237], [1.762, 0.826, 14.703], [7.906, 1.541, 18.68], [1.866, 4.719, 12.607], [1.69, 5.965, 14.467], [2.2, 4.96, 13.869], [4.326, 9.489, 14.603], [0.732, 8.138, 16.359], [9.524, 7.39, 13.883], [4.532, 0.332, 17.129], [6.29, 2.335, 14.987]]}, "structure_after_r2SCAN": {"cell_angstrom": [10.5, 10.5, 29.0], "elements": "O O O Si O O O Si Si Si O O O O Si O O O O O O O O O O Si Si O O O Si Si O Si O O Si O O O Si Si Si O Si O O Si O O O O O O O O Si O Si O O Si Si O Si O Si Si O Si O O O Hf O O Hf O O Hf O O O Hf O O Hf Hf Hf O O Hf Hf O O O Hf Hf O O O O O O O Hf O Hf Hf Hf O O O O O O O Hf O O Hf O O Hf O Hf O O O Hf Hf O Hf O O O O O O O O Hf Hf O C O O O O O C O C O O C", "tags": "100111011010110110000010100110101110001000001010011100100010110000110111221221111112122221112211212222122111121212221111221121111111212112222121111111111111", "positions_angstrom": [[8.402, 9.044, 11.954], [8.244, 7.063, 5.417], [1.873, 1.411, 7.236], [2.172, 4.503, 10.987], [2.804, 4.379, 14.453], [2.241, 6.004, 10.362], [1.326, 9.439, 7.506], [6.794, 4.376, 10.945], [10.264, 2.941, 9.76], [7.905, 9.722, 8.713], [9.859, 2.105, 13.249], [9.821, 8.393, 6.696], [5.776, 5.341, 11.721], [9.462, 1.964, 10.731], [4.308, 3.884, 6.626], [0.574, 8.559, 11.866], [5.97, 3.213, 10.154], [9.495, 9.501, 9.042], [7.973, 9.884, 5.502], [5.726, 4.216, 5.902], [7.394, 2.097, 5.77], [3.8, 10.243, 7.731], [9.835, 1.55, 16.686], [7.485, 3.846, 7.819], [7.36, 5.463, 9.842], [7.238, 3.66, 6.206], [0.405, 1.994, 6.986], [1.212, 3.396, 10.308], [7.866, 3.646, 11.963], [1.698, 5.361, 7.972], [4.5, 9.04, 13.103], [2.68, 9.256, 8.353], [3.634, 3.88, 10.817], [1.785, 9.636, 11.482], [10.015, 10.07, 13.731], [7.784, 0.582, 7.832], [1.443, 4.853, 6.442], [3.001, 4.612, 5.931], [4.995, 9.738, 19.139], [8.394, 4.509, 5.428], [8.338, 4.94, 8.677], [3.43, 1.327, 7.626], [1.965, 6.646, 8.912], [0.536, 7.417, 8.969], [7.179, 10.062, 11.654], [4.382, 4.26, 8.23], [9.516, 4.335, 9.583], [0.031, 8.687, 8.098], [7.431, 8.528, 7.674], [2.229, 9.616, 9.908], [1.185, 0.571, 11.969], [5.781, 9.699, 12.351], [0.649, 3.451, 6.349], [0.347, 5.81, 5.639], [7.016, 9.925, 10.034], [4.195, 2.248, 6.539], [9.213, 5.822, 5.954], [9.158, 5.789, 7.581], [8.681, 2.211, 12.111], [9.852, 1.128, 6.106], [3.127, 9.306, 12.3], [9.748, 8.794, 12.792], [8.248, 0.815, 6.278], [3.086, 7.684, 8.293], [8.273, 8.459, 6.259], [10.147, 2.132, 8.381], [5.8, 6.237, 13.035], [4.462, 3.303, 9.562], [3.798, 1.894, 9.098], [0.472, 0.876, 13.439], [4.752, 7.432, 12.994], [9.819, 10.058, 19.03], [8.971, 1.298, 21.096], [5.048, 10.135, 21.797], [4.868, 6.444, 19.318], [3.774, 2.992, 22.994], [5.247, 6.455, 21.484], [0.684, 7.185, 16.741], [9.297, 8.139, 20.644], [3.804, 4.484, 18.863], [6.429, 3.048, 15.709], [1.024, 7.393, 19.51], [1.892, 0.715, 17.37], [2.667, 8.018, 22.741], [7.007, 10.435, 16.292], [0.879, 4.668, 21.301], [5.141, 2.922, 21.454], [7.601, 1.255, 22.632], [0.21, 6.664, 21.284], [5.343, 3.082, 19.326], [2.776, 2.772, 18.676], [8.574, 0.32, 17.458], [2.427, 4.671, 22.604], [3.228, 9.972, 23.189], [8.593, 4.012, 20.745], [6.997, 7.116, 20.543], [-0.191, 2.866, 21.561], [0.781, 2.421, 17.733], [5.846, 8.403, 22.286], [6.696, 6.243, 22.981], [3.633, 4.575, 20.958], [6.161, 4.641, 21.077], [6.938, 4.858, 17.835], [8.561, 9.776, 22.594], [0.973, 8.613, 21.831], [2.167, 5.537, 16.288], [2.337, 9.752, 19.458], [5.592, 9.406, 17.169], [5.941, 5.392, 16.148], [7.822, 7.877, 22.156], [7.575, 1.036, 12.206], [8.97, 2.925, 23.114], [4.176, 4.785, 16.766], [1.296, 3.001, 23.166], [1.397, 6.426, 23.045], [0.951, 1.009, 21.626], [5.888, 7.258, 16.778], [6.976, 6.909, 18.61], [7.354, 6.884, 13.108], [1.33, 8.798, 15.342], [10.058, 10.105, 21.032], [3.701, 8.045, 21.082], [2.552, 5.954, 18.254], [3.423, 0.731, 18.805], [5.985, 0.312, 23.372], [2.763, 10.292, 15.792], [7.603, 8.749, 18.194], [0.062, 2.689, 19.477], [8.877, 6.365, 18.636], [3.078, 7.937, 19.006], [7.344, 3.446, 19.204], [5.53, 5.273, 14.254], [7.733, 4.569, 22.479], [1.042, 4.121, 16.7], [6.264, 1.194, 21.067], [3.44, 8.612, 17.142], [9.954, 8.969, 16.574], [6.495, 3.008, 22.962], [9.126, 6.301, 22.492], [3.651, 1.196, 21.118], [3.852, 6.283, 23.003], [9.879, 8.007, 18.529], [2.526, 1.391, 22.765], [8.055, 6.297, 15.157], [8.241, 6.862, 14.079], [5.244, 1.759, 14.184], [1.653, 0.968, 14.524], [7.699, 1.773, 18.436], [1.692, 4.696, 12.528], [1.474, 6.102, 14.261], [2.022, 5.071, 13.758], [4.315, 9.515, 14.627], [0.5, 8.332, 16.156], [9.374, 7.492, 13.806], [4.351, 0.55, 16.929], [5.829, 2.377, 14.954]]}, "run_times": ["melt and quench of 2 cells with the learned potential PET-MAD, 64 runs (156 atoms): 2,138 to 4,787 s each on 4 vCPUs (AMD EPYC, Intel Xeon).", "r²SCAN relaxation, 121 runs (156 atoms): 128 to 679 s each on 16 vCPUs (AMD EPYC, Intel Xeon).", "HSE06 single point, 3 runs (156 atoms): 426 to 552 s each on 16 vCPUs (AMD EPYC)."]}